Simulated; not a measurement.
{"step": "NH3* → NH2* + H*", "covered_by": "N(CH3)2*, 3 in the cell, or 2.7 a nm²", "face": "Mo(110)", "about": "Part of a network of reactions for the thermal atomic layer deposition of Mo on itself. The slab was cut from the crystal at rev-vdW-DF2's lattice (a = 3.149 Å), and is 6.7 Å thick, with its lowest 50% of atoms held. In rev-vdW-DF2's tests of this slab with Cl, CO and an adatom, a finer k-mesh than the energies' moved an energy of adsorption by up to 0.03 eV (1.5%), a wider cell (where the site was the same) by 0.02 eV (0.8%), and more held layers by 0.02 eV (0.9%), where the percentages are of those energies' mean size. ", "method": "Plane-wave PAW DFT in our DFT code. rev-vdW-DF2 made the structures and vibrations, from starts that learned potentials proposed, and r²SCAN+rVV10, optB88-vdW and RPBE are single points on those structures. optB88-vdW is close kin to rev-vdW-DF2, so their agreement shows little. RPBE has no dispersion, so it binds large fragments too weakly, to the slab and to each other. A star marks what is adsorbed. Energies are electronic, with no zero-point energy unless they say so. PET-MAD ran with D3 dispersion. The slab is Mo64, with its lowest 32 atoms held, in a cell of 1.12 nm² by 22.5 Å, with a dipole correction. Its k-mesh is 2×2 shifted for structures and 3×3 for energies, which are extrapolated from a Gaussian smearing of 0.2 eV. Each energy had a search for lower electronic states. rev-vdW-DF2's also tested for a magnet, and the other methods have spin only where it found one. In a bond or a structure the slab's atoms are marked (s) and the layer's (l), and z is from the slab's highest atom under the layer alone. Atoms count as bonded within 1.22 times the sum of their covalent radii plus 0.1 Å, and hollows of different stacking aren't told apart. Wavenumbers are with the slab held still, so by the reduced mass the stretch of a bond to one of its atoms is too low, by up to about half where that atom is much the lighter. The layer is held still too, so the stretch of a heavy atom's bond to one of its light atoms can be several times too low. The layer's copies are spectators, and whatever the equation names is added to them. Every structure has that same count, which stay whole on the slab but are arranged anew, and its energy is taken against the layer alone, as its own search arranged it, which needn't be the lowest way. What is added can squeeze the spectators into the rest of a small cell, which can cost more than on a wide face at this coverage. Only a metal atom that is added, bare or in a complex, may bond to spectators, and not if one of its ligands is their like. Any other bond to one counts as another species, and so as another step. Whether such a layer would form, or last at a process's temperature, isn't tested here. Each reactant and product is at its lowest found, in a cell of its own with the whole layer.", "the_layer_alone_in_rev-vdW-DF2": {"copies_by_their_bonds": {"N to 2 Mo": 3}}, "search": "The learned potential PET-MAD began 18 scans and 40 guesses with the bonds half made, tried tops in 112 further arrangements of the spectators, and refined the lowest. DFT tried 3 of its lowest paths, and a lower one may exist. Moves between sites, of the spectators too, are taken to be faster than the step.", "known_errors": ["Against 15 barriers of small molecules on Ru, Rh, Ir and NiAl, derived from measurements (three are those of functionals that match molecular beams, one of them RPBE), the mean absolute error was 0.41 eV (46% of the mean size) in rev-vdW-DF2, 0.50 (55%) in r²SCAN+rVV10, 0.35 (39%) in optB88-vdW and 0.16 (18%) in RPBE. On average rev-vdW-DF2 put the 7 from the gas 0.56 eV (77%) too low, the 5 splittings on the surface 0.29 eV (31%) too low and the 3 recombinations 0.28 eV (22%) too high. In rev-vdW-DF2, 29 differences between them of over 0.2 eV (0.87 on average) were 58% off, and 86% had the right sign. So rev-vdW-DF2 missed our pass mark (0.2 eV and 25%, with differences under 50% off and 85% right in sign). RPBE met it. Trends between faces are barely tested. No measured case had a halogen, a precursor or a large ligand, or was on Mo or a silicide.", "That check is of clean faces. Among spectators only two values were checked, water's binding among O on Ru and CO's barrier to burning among O on Rh (with 0.44 of a layer, against the measured 0.5), and the mean absolute error was 0.18 eV (20% of the mean size) in rev-vdW-DF2, 0.33 (37%) in r²SCAN+rVV10, 0.18 (21%) in optB88-vdW and 0.27 (30%) in RPBE. These are too few for a pass.", "A lower arrangement may exist. A fragment that is no step's reactant has seldom had such a start.", "Of 161 random states and tops on covered faces, a search twice as long from another seed found one lower by over 0.1 eV for 29 (18%), by 1.12 eV at most, and only a higher one for 25. It found one for 1 of the 2 that had none.", "In 14 random cases with no spin in the narrower cells, VASP's r²SCAN+rVV10 gave the saddles' heights over their two ends within 0.008 eV of this program's on average (1.0% of their mean size), and 0.04 eV at worst."], "outcome": "The top is a saddle that was converged on DFT's forces, with a negative curvature along its mode. DFT relaxations from its two sides gave the structures before and after it. Those could stop at 0.05 eV/Å, so either may be a shelf and no true minimum.", "top_above_the_reactants_eV": {"covered": {"rev-vdW-DF2": 0.56, "r²SCAN+rVV10": 0.56, "optB88-vdW": 0.62, "RPBE": 0.66, "range": "0.10 eV, 17% of their mean size (0.06 eV without RPBE)"}, "clean": {"rev-vdW-DF2": 0.76, "r²SCAN+rVV10": 0.78, "optB88-vdW": 0.82, "RPBE": 0.92}}, "top_above_the_free_molecule_eV": {"covered": {"rev-vdW-DF2": -0.3, "r²SCAN+rVV10": -0.37, "optB88-vdW": -0.26, "RPBE": 0.32, "range": "0.69 eV, 221% of their mean size (0.11 eV without RPBE)", "signs": "differ, but only by RPBE's"}, "clean": {"rev-vdW-DF2": -0.35, "r²SCAN+rVV10": -0.44, "optB88-vdW": -0.3, "RPBE": 0.26}}, "top_above_the_products_eV": {"covered": {"rev-vdW-DF2": 1.66, "r²SCAN+rVV10": 1.76, "optB88-vdW": 1.7, "RPBE": 1.65, "range": "0.11 eV, 6% of their mean size (0.10 eV without RPBE)"}, "clean": {"rev-vdW-DF2": 1.59, "r²SCAN+rVV10": 1.68, "optB88-vdW": 1.64, "RPBE": 1.57}}, "reaction_energy_eV": {"covered": {"rev-vdW-DF2": -1.1, "r²SCAN+rVV10": -1.2, "optB88-vdW": -1.08, "RPBE": -0.99, "range": "0.21 eV, 19% of their mean size (0.12 eV without RPBE)", "signs": "agree"}, "clean": {"rev-vdW-DF2": -0.83, "r²SCAN+rVV10": -0.9, "optB88-vdW": -0.82, "RPBE": -0.65}}, "rise_of_the_top_from_the_clean_face_eV": {"rev-vdW-DF2": 0.05, "r²SCAN+rVV10": 0.06, "optB88-vdW": 0.04, "RPBE": 0.07, "range": "0.03 eV, of values near zero (0.02 eV without RPBE)", "signs": "agree"}, "rates": {"about": "By transition-state theory, at kT/h over the highest in free energy of the top and the two sides, with no tunnelling, diffusion or count of equivalent paths. Where two fragments meet, a constant is per site, and is to be multiplied by both coverages. The adsorbate's atoms vibrate harmonically on a rigid slab, with imaginary modes and those under 50 cm⁻¹ raised to that, which understates the entropy of what is loosely bound. They leave out the layer's own vibrations and the entropy of its arrangements.", "°C": [200, 300, 400], "forward": {"rev-vdW-DF2_zero_point_change_to_the_top_eV": -0.18, "rev-vdW-DF2_prefactor_over_the_top_at_300_°C_per_s": "1.2e+12", "log10_rate_constant_per_s": {"rev-vdW-DF2": [7.9, 8.7, 9.2], "r²SCAN+rVV10": [7.9, 8.7, 9.2], "optB88-vdW": [7.3, 8.1, 8.7], "RPBE": [6.9, 7.8, 8.4], "range": [1.0, 0.9, 0.8], "range_without_RPBE": [0.6, 0.6, 0.5]}}, "backward": {"rev-vdW-DF2_zero_point_change_to_the_top_eV": -0.03, "rev-vdW-DF2_prefactor_over_the_top_at_300_°C_per_s": "1.4e+13", "log10_rate_constant_per_s": {"rev-vdW-DF2": [-4.2, -1.1, 1.0], "r²SCAN+rVV10": [-5.3, -2.0, 0.3], "optB88-vdW": [-4.7, -1.5, 0.7], "RPBE": [-4.1, -1.1, 1.1], "range": [1.2, 0.9, 0.8], "range_without_RPBE": [1.1, 0.9, 0.7]}}, "from_the_gas": {"about": "Of an ideal gas that is trapped at every collision, and then either leaves or takes this step, on 15 sites a nm². It assumes a free way to where the path begins, which may be a ready hole in the layer, so the real chance may be orders of magnitude lower.", "collisions_per_site_and_s_at_10_Pa": [20000.0, 18000.0, 16000.0], "log10_chance_per_collision_if_the_way_in_is_free": {"rev-vdW-DF2": [0.0, -0.2, -0.4], "r²SCAN+rVV10": [0.0, -0.1, -0.1], "optB88-vdW": [-0.1, -0.3, -0.5], "RPBE": [-5.7, -5.2, -4.8], "range": [5.7, 5.1, 4.7], "range_without_RPBE": [0.1, 0.2, 0.4]}}}, "in_rev-vdW-DF2": {"apart": {"NH3*": "N to 1 Mo", "H*": "H to 3 Mo", "NH2*": "N to 2 Mo"}, "along_the_path": {"before": {"eV_against_the_top_on_the_structures_mesh": -0.51, "parting_N1–H2_Å": 1.03, "bonded": "N to 1 Mo"}, "top": {"eV_against_the_top_on_the_structures_mesh": 0.0, "parting_N1–H2_Å": 1.31, "bonded": "N to 2 Mo; H to 1 Mo"}, "after": {"eV_against_the_top_on_the_structures_mesh": -1.54, "parting_N1–H2_Å": 2.42, "bonded": "N to 2 Mo; H to 3 Mo"}}, "at_the_top": {"bonds_to_the_slab_Å": {"N1–Mo(s)": [2.25, 2.4], "H2–Mo(s)": [1.93]}, "own_bonds_Å": {"N1–H2": 1.31, "N1–H3": 1.03, "N1–H4": 1.03}, "bader_charge_e": -0.33, "bader_charges_e": {"N1": -1.12, "H2": 0.07, "H3": 0.36, "H4": 0.36}, "work_function_eV": {"the_layer_alone": 3.48, "with_it": 3.21}, "wavenumbers_cm-1": "1246i 149 221 379 428 541 794 1027 1413 1555 3273 3363", "to_the_nearest_spectators_Å": ["H2–N(l) 3.38", "H3–H(l) 3.53", "N1–C(l) 4.03"], "structure_Å": "N1 0.00 0.00 1.82; H2 1.05 -0.74 1.57; H3 0.55 0.67 2.38; H4 -0.70 -0.43 2.44; Mo(s) 0.32 -1.45 -0.07; Mo(s) -0.72 1.06 -0.02; N(l) 4.35 -1.47 1.77; H(l) 1.43 4.07 2.07; C(l) -3.01 2.54 2.68"}}, "doubts": ["The barrier to getting through the layer from the gas has no estimate here, and may be what limits this step."], "run_times": ["a search for a fragment's layers with the learned potential PET-MAD (136 atoms): 2,316 s on 16 vCPUs (AMD EPYC).", "anneals by molecular dynamics, and relaxations with a learned potential, and not DFT (91 atoms): 99 s on one shared H100.", "relaxations with a learned potential, and not DFT (91 atoms): 2 s on one shared H100.", "rev-vdW-DF2 relaxation of a slab in our DFT code, 4 runs (91 atoms): 76 to 99 s each on 16 vCPUs (AMD EPYC).", "rev-vdW-DF2 single point on a slab in our DFT code, with a search for lower electronic states, 4 runs (91 to 95 atoms): 29 to 574 s each on 16 vCPUs (AMD EPYC, Intel Xeon).", "a search for a fragment's poses with the learned potential PET-MAD (68 atoms): 48 s on 16 vCPUs (AMD EPYC).", "a search for a step's saddles with the learned potential PET-MAD, 2 runs (68 to 95 atoms): 505 to 2,174 s each on 16 vCPUs (AMD EPYC, Intel Xeon).", "a search for a fragment's poses among spectators with the learned potential PET-MAD (95 atoms): 287 s on 16 vCPUs (AMD EPYC).", "rev-vdW-DF2 search for a saddle and its ends in our DFT code, with the learned potential PET-MAD choosing the steps (95 atoms): 2,432 s on 16 vCPUs (Intel Xeon).", "r²SCAN+rVV10 single point on a slab in our DFT code, with a search for lower electronic states, 2 runs (91 to 95 atoms): 257 to 415 s each on 16 vCPUs (Intel Xeon).", "optB88-vdW single point on a slab in our DFT code, with a search for lower electronic states, 2 runs (91 to 95 atoms): 82 to 137 s each on 16 vCPUs (Intel Xeon).", "RPBE single point on a slab in our DFT code, with a search for lower electronic states, 2 runs (91 to 95 atoms): 36 to 77 s each on 16 vCPUs (AMD EPYC, Intel Xeon).", "rev-vdW-DF2 force constants of an adsorbate by finite differences in our DFT code (95 atoms): 291 s on 16 vCPUs (AMD EPYC)."]}